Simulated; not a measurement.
{"formula": "BaF2", "space_group": "P6_3/mmc", "property": "electric field gradients and quadrupole couplings", "method": {"name": "r²SCAN", "program": "dft", "known_error": "In our tests on 74 crystals, 83 quadrupole couplings of various elements lay typically 10% from the measured ones, and within 25% four times in five, though small ones can be far off."}, "notes": ["The gradients are for atoms at rest. Vzz is the tensor's principal value of largest size. A coupling is the size of eQVzz/h, for the isotope's tabulated quadrupole moment Q (Stone, IAEA, INDC(NDS)-0833, 2021). A site's number counts its element's sites in the structure's order.", "The remaining notes are on the crystal's structure and ground state.", "A real form can lie above another if it is made at high pressure or temperature. DFT can also misrank two forms, as r²SCAN puts rutile above anatase, and hcp Co above bcc.", "The gap of a halide in r²SCAN is typically 25 to 35% too narrow, by our tests."], "values": {"sites": {"Ba": {"Vzz_1e21_V_per_m2": 19.6, "asymmetry": 0.0, "Vzz_axis": "along c", "isotope": "137Ba", "quadrupole_coupling_size_MHz": 112, "highest_NQR_line_MHz": 56.1}, "F1": {"Vzz_1e21_V_per_m2": -2.3, "asymmetry": 0.0}, "F2": {"Vzz_1e21_V_per_m2": 2.54, "asymmetry": 0.0}}}, "structure": {"cell": {"a": 4.403, "c": 6.009}, "sites": [["Ba", "2c", "1/3", "2/3", 0.25], ["F", "2a", 0, 0, 0], ["F", "2d", "1/3", "2/3", 0.75]], "relaxed_in": "r²SCAN", "starting_structure": "a calculated one from the Materials Project"}, "ground_state": {"method": "r²SCAN", "program": "dft", "energy_above_hull_meV_per_atom": 95, "magnetic_order": "none"}, "notes_on_the_results": {"notes": ["The remaining notes are on the crystal's structure and ground state.", "The crystal lies 95 meV per atom above another structure of this formula, a measured one (COD 9009004) in space group Fm-3m."]}, "run_times": {"this_property": ["r²SCAN single point with electric field gradients (6 atoms, 486 k-points): 5 s on 4 vCPUs (AMD EPYC)."]}}